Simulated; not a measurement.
{"formula": "Ba2SrWO6", "space_group": "C2/m", "property": "point defect", "of": {"defect": "interstitial H"}, "method": {"name": "HSE06 supercell at one k-point, with the atoms held where r²SCAN left them after a search in PBEsol, and corrected for its size", "program": "VASP 6.6.1, with our DFT code for the band gap and the permittivities, and pydefect 0.10.1 for the correction"}, "notes": ["Charges from +1 to −1 were calculated, in a supercell of 60 atoms whose images lie 10.4 Å apart. There, at one mean-value k-point, away from Γ, VASP relaxed twelve defect structures with PBEsol, and then, with r²SCAN, the best at each charge that the defect held. A relaxation stops, often at its first step in the second functional, once it is predicted to gain under 4 meV more in the first or 8 meV in the second, and that gain is counted. One that runs out of steps may have up to 50 meV left. The size correction (after Kumagai and Oba) uses a static permittivity of 19 to 31 by axis.", "Only its likeliest places were calculated, so a lower one may have been missed. Only the nearest neighbours are listed, so longer bonds may be left out.", "In such a compound of W, HSE06's gap may be too wide as well as too narrow, and the levels' depths err with it.", "The remaining notes are on the crystal's structure and ground state.", "In a wide-gap oxide of Ti, V, Nb, Ta, Mo or W, the gap in r²SCAN is typically 0 to 15% below the measured edge of absorption, by our tests."], "caution": "Some of these results are doubtful; see the notes after them.", "values": {"host_band_gap_eV": 4.3, "stable_charges": null, "transition_levels": [{"charges": "+1/-1", "above_valence_band_eV": null, "below_conduction_band_eV": null}]}, "structure": {"cell": {"a": 10.444, "b": 6.036, "c": 6.138, "beta": 125.03}, "sites": [["Ba", "4i", 0.2477, 0, 0.7409], ["Sr", "2a", 0, 0, 0], ["W", "2d", 0, 0.5, 0.5], ["O", "4i", 0.2815, 0, 0.2089], ["O", "8j", 0.0404, 0.2749, 0.3233]], "relaxed_in": "r²SCAN", "starting_structure": "a calculated one from the Materials Project"}, "ground_state": {"method": "r²SCAN", "program": "our DFT code", "energy_above_hull_meV_per_atom": 0, "magnetic_order": "none"}, "notes_on_the_results": {"notes": ["VASP then ran HSE06 on three of the defect's structures and on the perfect cell, with the atoms held. Those are the states that were stable in r²SCAN or might become so, and the hybrid hasn't tested any other charge. The valence-band top is the perfect cell's highest level, moved by r²SCAN's step from its k-point to the true top, and the gap of 4.3 eV is HSE06's by our DFT code. These values leave out spin–orbit coupling, which narrows the ground state's gap by 0.02 eV.", "As the Fermi level rises through the gap, the defect's charge seems to go from +1 to −1. (+1/−1) isn't settled: at a charge of 0, the study in r²SCAN, with self-interaction taken out, traps its electron, and the hybrid binds it less than that study does, and by under 0.6 eV if at all, on a structure from that study. Whatever that state's energy, the charges +1 and −1 cross 4.08 eV above the valence-band top and 0.22 eV below the conduction-band bottom, so the donor level is at least that deep. The charge of −1 may not be stable at all, since the state at a charge of 0 may lie lower.", "Counting from the valence-band top, the study from r²SCAN's energies, in the same gap, has (+1/0) at 3.79 eV; (0/−1) unsettled at 4.24 eV. That study's energy at a charge of 0 isn't plain r²SCAN's, whose self-interaction tends to spread a carrier. The trapped electron's energy is taken from its orbital, as calculated in the same structure without that carrier.", "At a charge of +1, it has 1 O at 0.97 Å. At a charge of −1, it has 2 Ba at 2.33 Å, 1 Sr at 2.32 Å and 4 O at 2.40 to 2.64 Å.", "With self-interaction taken out, the study in r²SCAN traps an electron 0.51 eV from the conduction-band bottom, at a charge of 0. Methods can differ by half an eV or more on such a carrier, even on one structure.", "These further numbers aren't settled. A state at a charge of 0 isn't counted, since a carrier is bound less than in r²SCAN with its self-interaction taken out. If it is counted, then by HSE06's own states, at +1, 0 and −1, the metastable (+1/0) lies 0.15 eV below the conduction-band bottom."], "on_the_method": {"known_error": "This sort of defect wasn't checked systematically, but donors' levels deeper than 0.1 eV were 0.3 eV from measured ones on average, and anion vacancies' 0.5 eV."}}, "run_times": {"this_property": ["Our DFT code, r²SCAN single point (10 atoms, 4×4×4 k-mesh): 9 s on 4 vCPUs (AMD EPYC).", "Our DFT code, HSE06 single point with band energies (10 atoms, 3×3×3 k-mesh, bands at 5 k-points): 32 s on 16 vCPUs (AMD EPYC).", "Our DFT code, r²SCAN single point with band energies (10 atoms, 5×5×5 k-mesh, bands at 4 k-points): 13 s on 4 vCPUs (AMD EPYC).", "Our DFT code, r²SCAN DFPT Γ-point phonons, permittivity and Born charges with their ground state (10 atoms, 4×4×4 k-mesh, further k-points of its own for the field's response): 24 s on 16 vCPUs (AMD EPYC).", "pydefect, finite-size charge corrections, 20 runs: 2 s each on 4 vCPUs, summing to 40 s.", "Its runs, timed or not, include those on the perfect crystal, and the semilocal search for the defect's structures."]}}